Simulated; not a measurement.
{"formula": "Cs2AgLaBr6", "space_group": "Fm-3m", "property": "Bader charges", "method": {"name": "r²SCAN+rVV10, with Bader's analysis of the density", "program": "our DFT code", "known_error": "In our tests on over 100 crystals, our DFT code's and VASP's mean charges of an element differed by 0.01 e in the median, and by about 0.3 e at most, in perchlorates, where our DFT code's match a calculation with all the electrons."}, "notes": ["A Bader charge is not an oxidation state: in a salt it's usually smaller, and in an alloy it also counts how the atoms share the space.", "Our own script averages the atoms' charges, and gives any maximum of the density on a bond between two like atoms of a non-metal or metalloid to those atoms.", "The remaining notes are on the crystal's structure and ground state.", "r²SCAN+rVV10 puts Cu's and Ag's filled d levels too high, so such a compound's gap is typically 1 to 2 eV too narrow, and can close."], "structure": {"cell": {"a": 11.406}, "sites": [["Cs", "8c", 0.25, 0.25, 0.25], ["Ag", "4a", 0, 0, 0], ["La", "4b", 0.5, 0.5, 0.5], ["Br", "24e", 0.2457, 0, 0]], "relaxed_in": "r²SCAN+rVV10", "starting_structure": "a calculated one from the Alexandria database"}, "values": {"mean_charges_e": {"Cs": 0.88, "Ag": 0.56, "La": 1.97, "Br": -0.71}, "mean_basin_volumes_Å3": {"Cs": 42.4, "Ag": 19.0, "La": 21.0, "Br": 40.8}}, "ground_state": {"method": "r²SCAN+rVV10", "program": "our DFT code", "energy_above_hull_meV_per_atom": 31, "magnetic_order": "none"}, "run_times": {"this_property": ["Our DFT code, r²SCAN+rVV10 single point with Bader charges (10 atoms, 5×5×5 k-mesh): 32 s on 4 vCPUs (Intel Xeon)."]}}